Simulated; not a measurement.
{"formula": "Cr8Ru", "space_group": "I4/mmm", "property": "relaxed structure and formation energy", "method": {"name": "r²SCAN", "program": "dft", "known_error": "On magnetic metals in our tests, it missed measured formation enthalpies by 0.08 eV per atom and volumes by 2% on average. Its competing phases and elements may have used any of our builds. Put on one zero, their energies agreed within 0.13 meV per atom in nine of ten, but about one magnetic run in fifty ended in another state."}, "notes": ["A learned potential took the relaxation's first steps, and DFT finished it. No distortion of lower symmetry was looked for, except any that an order of spins or orbitals brings, so the crystal may be unstable against one.", "The hull is built from a list of measured and predicted phases of these elements, in the same method. Most of those were relaxed by a learned potential and then loosely by DFT, which in a few left the potential's cell as it was.", "In our tests the cohesive energies of 22 transition metals missed by 0.4 eV per atom on average, and a compound carries its elements' errors in proportion.", "The states at the Fermi level are averaged over about 0.1 eV.", "A label such as Cr1 counts that element's sites, in the structure's order.", "The formation energy is relative to antiferromagnetic bcc Cr and hcp Ru.", "Our list of phases has no other structure of this formula, so none was compared.", "r²SCAN puts the magnetic metals Cr, Fe and Co too low in energy beside many of their compounds, so one that has been made can seem unstable, most of all where that element is among its competing phases. In our tests, the formation energies of CoSb, Co₂P, Zr₂Co, HfCo₂, FeGe, FeSi and Cr₃Si lay about 0.1 to 0.2 eV per atom above measured ones, but those of Pt's alloys with Cr or Fe (CrPt₃, FePt, FePt₃ and Fe₃Pt) lay about as far below.", "r²SCAN can give a metal moments that are too large, or that the real one lacks, and can choose the wrong order.", "r²SCAN's large moments on Cr made several metals' volumes over 5% too large in our tests."], "values": {"formation_energy_eV_per_atom": 0.049, "energy_above_hull_meV_per_atom": 49, "cohesive_energy_eV_per_atom": 3.75, "band_gap_eV": 0.0, "states_at_fermi_level_per_eV_per_atom": 0.26, "unenhanced_sommerfeld_coefficient_mJ_per_K2_per_mol_of_atoms": 0.61, "density_g_per_cm3": 7.34, "volume_Å3_per_atom": 12.99, "magnetic_order": "antiferromagnetic", "kind_of_order_is_decided_in_this_method": true, "net_moment_μB_per_formula_unit": 0.0, "dimensions_of_bonding": 3, "is_polar": false, "nearest_neighbours_Å": {"Cr–Cr": 2.52, "Cr–Ru": 2.59}, "neighbours": {"Cr1": "12 Cr (6 at 2.52 to 2.56 and 6 at 2.95 to 3.00 Å) and 2 Ru at 2.59 Å", "Cr2": "13 Cr (8 at 2.56 to 2.58 and 5 at 2.95 to 2.99 Å) and 1 Ru at 2.95 Å", "Ru": "12 Cr (8 at 2.59 and 4 at 2.95 Å) and 2 Ru at 2.95 Å"}, "lowest_mixture_of_other_formulas": [{"formula": "Cr", "share_of_atoms": 0.889}, {"formula": "Ru", "share_of_atoms": 0.111}], "energy_above_that_mixture_meV_per_atom": 49}, "structure": {"cell": {"a": 8.9, "c": 2.953}, "sites": [["Cr", "8h", 0.3313, 0.3313, 0], ["Cr", "8i", 0.3319, 0, 0], ["Ru", "2a", 0, 0, 0]], "relaxed_in": "r²SCAN", "before_relaxation": {"source": "a calculated one from the Alexandria database", "space_group": "I4/mmm", "cell": {"a": 8.633, "c": 2.874}, "sites": [["Cr", "8h", 0.3275, 0.3275, 0], ["Cr", "8i", 0.3346, 0, 0], ["Ru", "2a", 0, 0, 0]]}}, "notes_on_the_results": {"notes": ["It has no gap, as the valence and conduction bands overlap, by at least 0.64 eV."]}, "run_times": {"relaxation_and_ground_state": ["The learned potential PET-OMat, first guess at the structure, which DFT may not use (9 atoms): 14 s on 4 vCPUs (Intel Xeon).", "r²SCAN single point, 20 runs: from 4 s (9 atoms, 375 k-points, light settings) to 59 s (9 atoms, 375 k-points, spin-polarised, light settings) on 4 vCPUs, summing to 8.2 min.", "r²SCAN single point, 8 runs (spin-polarised, light settings): from 9 s (9 atoms, 375 k-points) to 65 s (18 atoms, 160 k-points) on 16 vCPUs, summing to 3.8 min.", "r²SCAN relaxation, 5 runs: from 10 s (9 atoms, 375 k-points, 7 steps) to 46 s (9 atoms, 375 k-points, spin-polarised, 8 steps) on 4 vCPUs, summing to 2.2 min.", "r²SCAN single point, 11 runs (spin-polarised): from 33 s (9 atoms, 81 k-points) to 3.3 min (9 atoms, 375 k-points, light settings) on 4 vCPUs, summing to 25 min.", "r²SCAN single point, 10 runs (9 atoms, 375 k-points, spin-polarised, light settings): 40 s to 2.7 min each on 16 vCPUs, summing to 15 min.", "r²SCAN single point, 2 runs (spin-polarised, light settings): 38 s (9 atoms, 375 k-points) and 39 s (18 atoms, 160 k-points) on one H100 GPU.", "r²SCAN single point with band energies (18 atoms, 352 k-points, bands at 106 k-points, spin-polarised): 30 s on 16 vCPUs (AMD EPYC).", "r²SCAN single point with band energies (18 atoms, 352 k-points, bands at 317 k-points, spin-polarised): 5 s on one H100 GPU.", "r²SCAN single point with band energies (18 atoms, 352 k-points, bands at 23 k-points, spin-polarised): 53 s on 4 vCPUs (Intel Xeon 6975P-C).", "Together these used 7.6 vCPU-hours and 82 s of an H100."]}}